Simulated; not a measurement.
{"formula": "La4Ag2C", "space_group": "C2/m", "property": "electric field gradients and quadrupole couplings", "method": {"name": "r²SCAN", "program": "dft", "known_error": "In our tests on 74 crystals, none a known magnet or with a U, 83 quadrupole couplings lay typically 10% from the measured ones, but small ones can be far off, and in four salts with nearly degenerate d orbitals Fe's Mössbauer splittings were mostly 1.6 to 3 times too large."}, "notes": ["The gradients are for atoms at rest. Vzz is the tensor's principal value of largest size. A coupling is the size of eQVzz/h, for the isotope's tabulated quadrupole moment Q (Stone, IAEA, INDC(NDS)-0833, 2021). A site's number counts its element's sites in the structure's order.", "The gradients are those of the magnetic state, whose order, uneven filling of the orbitals or slight distortion can give a site a gradient or an asymmetry that the structure's symmetry forbids. Where it makes a site's atoms differ, the largest is given. An NQR line leaves out the hyperfine field of that order, which would split it."], "caution": "Some of these results are doubtful; see the notes after them.", "values": {"sites": {"La1": {"Vzz_1e21_V_per_m2": -14.0, "asymmetry": 0.2, "Vzz_axis": "towards a neighbouring C", "isotope": "139La", "quadrupole_coupling_size_MHz": 69.7, "highest_NQR_line_MHz": 14.9}, "La2": {"Vzz_1e21_V_per_m2": 16.9, "asymmetry": 0.02, "Vzz_axis": "at 82° to its shortest bond (to C)", "isotope": "139La", "quadrupole_coupling_size_MHz": 84.4, "highest_NQR_line_MHz": 18.1}, "Ag": {"Vzz_1e21_V_per_m2": -9.31, "asymmetry": 0.15}, "C": {"Vzz_1e21_V_per_m2": -0.68, "asymmetry": 0.15}}}, "structure": {"cell": {"a": 13.811, "b": 3.951, "c": 8.762, "beta": 125.54}, "sites": [["La", "4i", 0.0882, 0, 0.3504], ["La", "4i", 0.3531, 0, 0.9418], ["Ag", "4i", 0.3772, 0, 0.3326], ["C", "2a", 0, 0, 0]], "relaxed_in": "r²SCAN", "starting_structure": "a calculated one from the Alexandria database"}, "ground_state": {"method": "r²SCAN", "program": "dft", "energy_above_hull_meV_per_atom": null, "magnetic_order": "antiferromagnetic"}, "notes_on_the_results": {"notes": ["At Ag and C, a coarser mesh of k-points may change the gradient by up to a quarter, or by 0.04 × 10²¹ V/m² where it is small.", "The remaining notes are on the crystal's structure and ground state.", "Each spin is spread over several atoms or lies between them. The spin density's absolute value adds up to 1.41 μB per formula unit, and the moments within atomic spheres, without their signs, to 0.10. The state that counts as parallel spins has a net moment of 1.25 μB per formula unit. DFT often gives a metal weak moments that the real one lacks, so this one's may not be real.", "Another opposed order of its spins, which wasn't relaxed, may lie as low, and would have somewhat different moments and bands."]}, "run_times": {"this_property": ["r²SCAN single point with electric field gradients, 3 runs (14 atoms, spin-polarised): from 5.0 min (245 k-points) to 27 min (560 k-points) on 16 vCPUs (Intel Xeon), summing to 41 min.", "r²SCAN single point with electric field gradients (14 atoms, 560 k-points, spin-polarised): 9.2 min on 32 vCPUs (Intel Xeon).", "Together these used 16 vCPU-hours."]}}